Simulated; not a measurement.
{"title": "A matched pair for the selective deposition of HfO₂: Hf(NEtMe)₄, with SiMe₂(NMe₂)₂ as the inhibitor, on Cu(111) and on HfO₂", "precursor": "Hf(NEtMe)₄ [tetrakis(ethylmethylamido)hafnium]", "inhibitor": "SiMe₂(NMe₂)₂ [bis(dimethylamino)dimethylsilane]", "co-reactant": "H₂O [water]", "series": ["Selective deposition: each precursor, after SiMe₂(NMe₂)₂ [bis(dimethylamino)dimethylsilane], on two surfaces. The first is bare Cu(111), and the second is amorphous HfO₂ with 6.7 OH per nm²", "Selective deposition: Hf(NEtMe)₄ [tetrakis(ethylmethylamido)hafnium], after each inhibitor, on two surfaces. The first is bare Cu(111), and the second is amorphous HfO₂ with 6.7 OH per nm²"], "method": "Plane-wave PAW DFT, on periodic slabs. Learned potentials quenched any glass and proposed the poses and paths, and r²SCAN+rVV10 refined the lowest, so it gives the structures, bond lengths and charges. The other functionals' energies are single points on those structures, with hybrids only where the slab has a gap. A lower pose or path may exist, and only a few sorts of first reaction were searched. On a layer those were up to three sorts at what is left of the surface, and one attack on the inhibitor.", "known_errors": "Such calculations failed our test of whether they predict a measured selectivity. A kinetic rule, which we fixed beforehand, turned their energies into a call of growth on one surface, on the other, or with no selectivity. It was right for 22 of 50 published cases (44%), where always saying “no selectivity” is right for 25. Of the 25 selective cases it got 6 and had 3 backwards, and it called 9 of the other 25 selective. Where all the functionals agreed it was right for 19 of 38. On 24 further cases it got 11, as does that same guess. This tests the slabs, the energies and that rule together, and says nothing of any one energy's accuracy. The simpler comparisons of rates that are given here weren't tested themselves, and neither they nor the methods' agreement should be read as a forecast of whether or where a film grows. Each surface is one small, ideal patch, which is taken to stay as it is. A rate is that of the most reactive site that was found, however scarce, so a face with few such sites can seem as reactive as one with many. Steps, grain boundaries, dirt, later reactions, the precursor's decomposition in the gas and the growth of nuclei are left out, so a ratio of first steps' rates isn't a film's selectivity. This method's transition states missed our check against measurements: r²SCAN+rVV10 put 18 of 19, mostly of small molecules on silicon and metals, lower against the gas than experiments do, and was off by 0.38 eV on average (76% of their mean size, or 3.7 decades in a rate at 250 °C), and rev-vdW-DF2 by 0.30 eV (59%). A second check judged r²SCAN+rVV10's mean errors by pass marks that we fixed beforehand. Its measurements are mostly of small molecules, and its desorptions mostly of weakly bound ones, near 200 K. The 55 free-energy barriers to desorption from metals were 22% off, mostly too high, which passes, but is no better than guessing one value for all (rev-vdW-DF2 was 30% off, mostly too low, and misses). Without Au and Ag r²SCAN+rVV10's error is 32%, which would miss. The 31 on bare oxides and graphite were 18% off, which passes (rev-vdW-DF2 was 29% off, and misses). The 20 prefactors of desorption were 1.5 decades off, mostly too high, which only just passes, but is no better than guessing one value for all. The 16 free-energy barriers to a first reaction on metals were 26% off, mostly too low, which misses (rev-vdW-DF2 was 26% off, mostly too low, and misses). The 14 free-energy barriers to a layer's decomposition on metals were 51% off, mostly too high, which misses, and is no better than guessing one value for all (rev-vdW-DF2 was 50% off, and misses). The worst was four times too high, in a perfect layer that left its fragments no free site, and 3 more layers gave no value. The 10 chances that a precursor reacts at a collision were 4.2 decades off, too high in 8, which misses, and is no better than guessing one value for all (rev-vdW-DF2 was 4.0 decades off, too high in 8, and misses). About half of those references are our estimates from the dose that saturates a face, whereas the calculation is for its best site. The 12 chances that H₂ or CH₄ reacts at a collision with a metal were 1.6 decades off, too high in 12, which passes (rev-vdW-DF2 was 1.0 decades off, too high in 10, and passes). The 43 full layers' densities were 27% off, which misses. On metals the outcome was right for 42 of 43 molecules that react on heating, and 18 of 27 that leave whole, which misses. Another 5 of its slowest cases hadn't ended. No rate was checked for a precursor of Mo, Ru or Hf, on a native oxide, or for any precursor on a layer.", "definitions": "Energies are electronic ones, in eV, with no zero-point term. A binding energy, a top and a reaction energy count from the surface and the molecule apart, and are negative where they lie lower. A reaction's top is its highest saddle, or what stands in for one, and its products may lie higher still. Its barrier is that top above the whole molecule's bound state, as it's given. No barrier was searched between that state and the gas or a path's start, so the desorption barrier is taken as the binding's size. A reaction's values are those of the site where its path was followed, and its product may lie lower at another. A table of the fastest reaction's rates takes each method's own fastest at each temperature. But on a layer each reaction's way in from the gas was followed too, and gives the top where it's the harder step. A layer's loss counts from the intact layer, with any co-reactant apart. It's that of one of the better-held molecules, so a weaker one may go sooner, and the last ones later. A method that has no value for it is given r²SCAN+rVV10's in the fates. Those and the uptakes are a freshly dosed layer's, before any co-reactant. A star marks what is bound to the surface, and ·H a molecule or ligand that has taken up a hydrogen.", "rates": {"about": "Rates are by transition-state theory, from each named method's energies on r²SCAN+rVV10's structures, with a value for each temperature. The spread is the range of the methods' logarithms. rev-vdW-DF2 and optB88-vdW are close kin, so their agreement shows little. Gases are ideal, with their translation, rigid rotation, symmetry number and spin. Calculated vibrations are r²SCAN+rVV10's harmonic ones, of the whole molecule and of the surface's light atoms that it engages. A small imaginary one counts as real, and any under 50 cm⁻¹ is raised to that. Estimated vibrations come from a rule of ours, which turns a gas's rigid motions into soft vibrations and is fitted to calculated ones, so their prefactors are only typical ones. On 919 calculated states, most of them outside that fit, it misses the free energy's thermal part by 12% on average (about 13-fold in a rate at 280 °C), and by far more with bulky ligands, so it's shifted to match a like calculated state where there is one. For a bulky precursor that is bonded or reacting on an insulator's layer, that shift instead comes from fits of ours to how tightly its structure is held, made on about 4,000 calculated states. With each face left out in turn, they miss those states' thermal part by 5% on average (about threefold in a rate at 250 °C). They're less sure in the most crowded states, and at a top that is no saddle. Every site is taken to cover 0.2 nm², to match the calculated one, to ignore its neighbours and to trap each molecule that strikes it while it's empty. Desorption follows from that by detailed balance. “At once” marks a constant over kT/h, about 10¹³ s⁻¹, where this theory fails and no spread is given. A reaction's rate is how fast an unreacted site is converted for good, if that were its only reaction. A product can fall back until its by-product leaves, or until a further step uses it up, which is assumed to take a second. Only the time that a site spends unreacted is counted, so a rate can exceed that step's. A layer's group that leaves as a molecule counts as lost only once it's in the gas. An H atom that splits off an arriving molecule on a metal is assumed not to return. The rate includes the wait for a molecule, so it can't exceed the collisions, and methods that all reach that limit may still differ on the barrier. Tunnelling, other conformers and a weakly bound molecule's free gliding are left out, so the spread isn't the whole error. These are single steps on an ideal face, and not rates of growth.", "celsius": [150, 250, 350], "pressures_Pa": {"precursor": 10, "inhibitor": 100, "co-reactant": 100}}, "surfaces": {"Cu(111)": {"is": "bare Cu(111)", "work_function_eV": {"r²SCAN+rVV10": 4.94}}, "HfO₂": {"is": "amorphous HfO₂ with 6.7 OH per nm²", "note": "This is one patch of 1.2 nm² of one glass, whose sites differ from each other and from other patches'.", "slab's_band_edges_from_the_vacuum_eV": {"r²SCAN+rVV10": {"highest_filled": -5.69, "lowest_empty": -1.4}, "HSE06-D3(BJ)": {"highest_filled": -6.39, "lowest_empty": -1.07}}}}, "precursor_on_the_clean_surfaces": {"Cu(111)": {"cell": "1.48 nm², 108 atoms before the gas, 3×3 k-points and 510 eV", "whole_molecule": {"held_by": "3 bonds between its Hf and the face's Cu and 2 bonds between its N and the face's Cu", "shortest_distances_Å": {"its Hf to the face's Cu": 3.02, "its N to the face's Cu": 2.22}, "its_most_stretched_bond": "Hf–N, by 4%", "bader_charge_of_the_bound_molecule_e": 0.11, "binding_energy_eV": {"r²SCAN+rVV10": -1.93, "rev-vdW-DF2": -1.32, "optB88-vdW": -1.54, "spread": "0.61 eV (32%)"}, "vibrations": "calculated", "desorption": {"log10_prefactor_per_second_at_250_C": 21.7, "log10_rate_constant_per_second": {"r²SCAN+rVV10": [-0.3, 3.9, 6.7], "rev-vdW-DF2": [6.9, 9.7, 11.6], "optB88-vdW": [4.3, 7.7, 9.9], "spread": [7.2, 5.8, 4.9]}}}, "fastest_reaction_by_r²SCAN+rVV10_at_250_C": {"equation": "Hf(NEtMe)₄ → C₁₂H₃₁HfN₄* + H*, by C–H scission", "doubts": ["Some of these results are doubtful; see the notes after them."], "sort": "scission of one of its C–H bonds", "lengths_at_its_top_Å": {"C–H, parting": 1.64}, "bader_charge_of_the_gas's_atoms_at_its_end_e": 0.3, "barrier_eV": {"r²SCAN+rVV10": 0.6, "rev-vdW-DF2": 0.56, "optB88-vdW": 0.61, "spread": "0.05 eV (8%)"}, "top_eV": {"r²SCAN+rVV10": -1.33, "rev-vdW-DF2": -0.76, "optB88-vdW": -0.93, "spread": "0.57 eV (43%)"}, "vibrations": "calculated and estimated", "log10_prefactor_per_second_at_250_C": 13.6, "notes_on_the_results": {"doubts": ["By r²SCAN+rVV10 at 250 °C its H could return within a second, so its rate holds only if that H is carried off."]}}, "log10_rate_of_the_fastest_reaction_per_site_per_second": {"r²SCAN+rVV10": [4.1, 4.1, 4.0], "rev-vdW-DF2": [4.1, 3.6, 2.6], "optB88-vdW": [4.1, 4.0, 3.7], "spread": [0.0, 0.5, 1.4]}, "other_reactions": [{"equation": "Hf(NEtMe)₄ → Hf(NEtMe)₃* + NEtMe*", "doubts": ["Some of these results are doubtful; see the notes after them."], "r²SCAN+rVV10": {"top_eV": -1.52}, "notes_on_the_results": {"doubts": ["At 250 °C its product mostly falls back.", "Its reaction energy is that of a lower form of the product, to which no way was calculated."]}}]}, "HfO₂": {"cell": "1.19 nm², 105 atoms before the gas, 1×1 k-points and 540 eV", "doubts": ["Some of these results are doubtful; see the notes after them."], "whole_molecule": {"held_by": "1 bond between its Hf and the face's O, 1 bond between its N and the face's Hf and 1 hydrogen bond between its N and the face's H", "shortest_distances_Å": {"its Hf to the face's O": 2.15, "its N to the face's Hf": 2.41, "its N to the face's H": 1.9}, "its_most_stretched_bond": "Hf–N, by 13%", "bader_charge_of_the_bound_molecule_e": 0.06, "binding_energy_eV": {"r²SCAN+rVV10": -2.19, "rev-vdW-DF2": -1.8, "optB88-vdW": -2.23, "HSE06-D3(BJ)": -2.26, "ωB97M-V": -2.36, "spread": "0.56 eV (26%)"}, "vibrations": "calculated", "desorption": {"log10_prefactor_per_second_at_250_C": 23.3, "log10_rate_constant_per_second": {"r²SCAN+rVV10": [-1.6, 3.2, 6.4], "rev-vdW-DF2": [3.2, 7.0, 9.6], "optB88-vdW": [-2.0, 2.9, 6.1], "HSE06-D3(BJ)": [-2.3, 2.6, 5.9], "ωB97M-V": [-3.5, 1.6, 5.1], "spread": [6.7, 5.4, 4.5]}}}, "fastest_reaction_by_r²SCAN+rVV10_at_250_C": {"equation": "O–H* + Hf(NEtMe)₄ → O–Hf(NEtMe)₃* + HNEtMe", "doubts": ["Some of these results are doubtful; see the notes after them."], "sort": "exchange of its NEtMe with the face's O–H", "lengths_at_its_top_Å": {"O–H, parting": 1.12, "H–N, forming": 1.46, "Hf–O, forming": 2.67}, "barrier_eV": {"r²SCAN+rVV10": 0.04, "rev-vdW-DF2": 0.04, "optB88-vdW": 0.05, "HSE06-D3(BJ)": 0.07, "ωB97M-V": 0.11, "spread": "0.07 eV"}, "top_eV": {"r²SCAN+rVV10": -2.16, "rev-vdW-DF2": -1.76, "optB88-vdW": -2.18, "HSE06-D3(BJ)": -2.19, "ωB97M-V": -2.25, "spread": "0.49 eV (23%)"}, "reaction_energy_with_the_by_product_in_the_gas_eV": {"r²SCAN+rVV10": -2.32, "rev-vdW-DF2": -1.95, "optB88-vdW": -2.33, "HSE06-D3(BJ)": -2.55, "ωB97M-V": -2.5, "spread": "0.60 eV (26%)"}, "vibrations": "calculated", "log10_prefactor_per_second_at_250_C": 12.3, "notes_on_the_results": {"doubts": ["On its path the molecule comes near its periodic image, so the values include that contact."]}}, "log10_rate_of_the_fastest_reaction_per_site_per_second": {"r²SCAN+rVV10": [4.1, 4.1, 4.0], "rev-vdW-DF2": [4.1, 4.1, 4.0], "optB88-vdW": [4.1, 4.1, 4.0], "HSE06-D3(BJ)": [4.1, 4.1, 4.0], "ωB97M-V": [4.1, 4.1, 4.0], "spread": [0.0, 0.0, 0.0]}, "other_reactions": [{"equation": "Hf(NEtMe)₄ → HfC₁₂H₃₂N₄(H)*, with what it took from the face in brackets", "doubts": ["Its top is the highest structure on the lowest way through all that DFT's search calculated, and may be no true saddle."], "r²SCAN+rVV10": {"top_eV": -2.16}}, {"equation": "Hf(NEtMe)₄ → Hf(NEtMe)₃* + NEtMe*", "notes_on_the_results": {"doubts": ["At 250 °C its product mostly falls back."]}}], "notes_on_the_results": {"doubts": ["The bound molecule comes within 2.6 Å of its periodic image, so its energy includes that contact.", "The face has rearranged under the bound molecule, in that 1 of its Hf–O bonds parted. The binding includes that, and no barrier to it was searched for."]}}}, "inhibitor_on_the_clean_surfaces": {"Cu(111)": {"cell": "0.88 nm², 64 atoms before the gas, 4×4 k-points and 510 eV", "whole_molecule": {"held_by": "no bond or hydrogen bond, going by distances", "shortest_distances_Å": {"its N to the face's Cu": 2.35}, "its_most_stretched_bond": "Si–N, by 3%", "bader_charge_of_the_bound_molecule_e": 0.01, "binding_energy_eV": {"r²SCAN+rVV10": -1.16, "rev-vdW-DF2": -0.77, "optB88-vdW": -0.94, "spread": "0.39 eV (34%)"}, "vibrations": "calculated", "desorption": {"log10_prefactor_per_second_at_250_C": 19.7, "log10_rate_constant_per_second": {"r²SCAN+rVV10": [6.9, 9.4, 11.0], "rev-vdW-DF2": [11.5, "at once", "at once"], "optB88-vdW": [9.5, 11.5, 12.8], "spread": [4.6, null, null]}}}, "fastest_reaction_by_r²SCAN+rVV10_at_250_C": {"equation": "SiMe₂(NMe₂)₂ → C₆H₁₇N₂Si* + H*, by C–H scission", "doubts": ["Some of these results are doubtful; see the notes after them."], "sort": "scission of one of its C–H bonds", "lengths_at_its_top_Å": {"C–H, parting": 1.96}, "bader_charge_of_the_gas's_atoms_at_its_end_e": -0.38, "barrier_eV": {"r²SCAN+rVV10": 1.09, "rev-vdW-DF2": 0.92, "optB88-vdW": 0.98, "spread": "0.17 eV (16%)"}, "top_eV": {"r²SCAN+rVV10": -0.06, "rev-vdW-DF2": 0.15, "optB88-vdW": 0.04, "spread": "0.21 eV"}, "reaction_energy_eV": {"r²SCAN+rVV10": -0.47, "rev-vdW-DF2": -0.07, "optB88-vdW": -0.18, "spread": "0.40 eV (85%)"}, "vibrations": "calculated", "log10_prefactor_per_second_at_250_C": 14.9, "notes_on_the_results": {"doubts": ["By r²SCAN+rVV10 at 250 °C its H could return within a second, so its rate holds only if that H is carried off.", "Its reaction energy is that of a lower form of the product, to which no way was calculated."]}}, "log10_rate_of_the_fastest_reaction_per_site_per_second": {"r²SCAN+rVV10": [1.8, 1.5, 1.3], "rev-vdW-DF2": [-0.7, -0.6, -0.5], "optB88-vdW": [0.6, 0.5, 0.4], "spread": [2.5, 2.1, 1.8]}, "other_reactions": [{"equation": "SiMe₂(NMe₂)₂ → SiMe₂(NMe₂)* + NMe₂*", "doubts": ["Some of these results are doubtful; see the notes after them."], "r²SCAN+rVV10": {"top_eV": 0.23, "reaction_energy_eV": -0.65}, "notes_on_the_results": {"doubts": ["At 250 °C its product mostly falls back.", "Another proposed path, which might be lower, came to nothing in DFT.", "On its path the molecule comes near its periodic image, so the values include that contact.", "Its reaction energy is that of a lower form of the product, to which no way was calculated."]}}]}, "HfO₂": {"cell": "1.19 nm², 105 atoms before the gas, 1×1 k-points and 540 eV", "whole_molecule": {"held_by": "1 bond between its N and the face's Hf", "shortest_distances_Å": {"its N to the face's Hf": 2.64}, "its_most_stretched_bond": "Si–N, by 5%", "bader_charge_of_the_bound_molecule_e": 0.03, "binding_energy_eV": {"r²SCAN+rVV10": -1.23, "rev-vdW-DF2": -0.95, "optB88-vdW": -1.27, "HSE06-D3(BJ)": -1.35, "ωB97M-V": -1.39, "spread": "0.44 eV (36%)"}, "vibrations": "calculated", "desorption": {"log10_prefactor_per_second_at_250_C": 19.9, "log10_rate_constant_per_second": {"r²SCAN+rVV10": [6.8, 9.3, 11.0], "rev-vdW-DF2": [10.1, 12.0, "at once"], "optB88-vdW": [6.4, 9.0, 10.7], "HSE06-D3(BJ)": [5.3, 8.1, 10.0], "ωB97M-V": [5.0, 7.8, 9.7], "spread": [5.1, 4.2, null]}}}, "fastest_reaction_by_r²SCAN+rVV10_at_250_C": {"equation": "O–H* + SiMe₂(NMe₂)₂ → O–SiMe₂(NMe₂)* + HNMe₂", "sort": "exchange of its NMe₂ with the face's O–H", "lengths_at_its_top_Å": {"O–H, parting": 1.02, "H–N, forming": 1.61, "Si–O, forming": 2.42}, "barrier_eV": {"r²SCAN+rVV10": 0.66, "rev-vdW-DF2": 0.56, "optB88-vdW": 0.65, "HSE06-D3(BJ)": 0.81, "ωB97M-V": 0.82, "spread": "0.26 eV (39%)"}, "top_eV": {"r²SCAN+rVV10": -0.57, "rev-vdW-DF2": -0.39, "optB88-vdW": -0.61, "HSE06-D3(BJ)": -0.54, "ωB97M-V": -0.57, "spread": "0.22 eV (39%)"}, "reaction_energy_with_the_by_product_in_the_gas_eV": {"r²SCAN+rVV10": -1.39, "rev-vdW-DF2": -1.27, "optB88-vdW": -1.4, "HSE06-D3(BJ)": -1.47, "ωB97M-V": -1.35, "spread": "0.20 eV (14%)"}, "desorption_barrier_of_the_by_product_eV": {"r²SCAN+rVV10": 0.76, "rev-vdW-DF2": 0.74, "optB88-vdW": 0.87, "HSE06-D3(BJ)": 0.85, "ωB97M-V": 0.75, "spread": "0.13 eV (17%)"}, "vibrations": "calculated", "log10_prefactor_per_second_at_250_C": 11.0}, "log10_rate_of_the_fastest_reaction_per_site_per_second": {"r²SCAN+rVV10": [1.9, 0.8, 0.1], "rev-vdW-DF2": [-0.2, -0.9, -1.3], "optB88-vdW": [2.4, 1.2, 0.4], "HSE06-D3(BJ)": [1.3, 0.6, -0.1], "ωB97M-V": [1.3, 0.8, 0.0], "spread": [2.6, 2.1, 1.7]}, "other_reactions": [{"equation": "SiMe₂(NMe₂)₂ → SiMe₂(NMe₂)* + NMe₂*", "doubts": ["Some of these results are doubtful; see the notes after them."], "r²SCAN+rVV10": {"top_eV": 0.13, "reaction_energy_eV": -0.83}, "notes_on_the_results": {"doubts": ["At 250 °C its product mostly falls back.", "Its reaction energy is that of a lower form of the product, to which no way was calculated."]}}]}}, "inhibitor_layers": {"Cu(111)": {"form": "a layer of SiC₆H₁₇N₂ from SiMe₂(NMe₂)₂, held by C–Cu bonds (SiMe₂(NMe₂)₂ → SiC₆H₁₇N₂* + ½ H₂)", "molecules_in_the_cell": 3, "molecules_per_nm2": 2.0, "height_Å": 6.1, "bonds_to_the_face": {"C–Cu": {"for_each_molecule": 1.7, "mean_Å": 2.16}, "N–Cu": {"for_each_molecule": 0.7, "mean_Å": 2.19}}, "share_of_the_face_hidden_from_above": 0.95, "widest_opening_from_above_Å": 1.1, "widest_opening_with_one_missing_Å": 5.5, "energy_of_adding_the_first_eV": {"r²SCAN+rVV10": -0.42, "rev-vdW-DF2": 0.03, "optB88-vdW": -0.05, "spread": "0.45 eV (107%)"}, "notes_on_the_results": {"doubts": ["By r²SCAN+rVV10 this form wouldn't be taken up in 100 s at 100 Pa and then stay for a second, between 100 and 300 °C, so the layer may not form.", "At 200 °C, with the inhibitor at 100 Pa and what it gives off at 0.1 Pa, this layer's free energy is about 1.4 eV a cell above that of the clean face, by r²SCAN+rVV10 and a lone molecule's thermal terms. So it would fill only with more of the inhibitor, or less of that gas."]}}, "HfO₂": {"form": "a layer of SiC₄H₁₂N from SiMe₂(NMe₂)₂, held by Si–O bonds, in place of some of the face's H (SiMe₂(NMe₂)₂ + H* → SiC₄H₁₂N* + C₂H₇N)", "molecules_in_the_cell": 2, "molecules_per_nm2": 1.7, "height_Å": 3.8, "bonds_to_the_face": {"Si–O": {"for_each_molecule": 1.0, "mean_Å": 1.63}}, "hydrogen_bonds": {"the face's O–H to its N": {"for_each_molecule": 1.0, "mean_Å": 1.73}}, "share_of_the_face_hidden_from_above": 0.65, "widest_opening_from_above_Å": 3.9, "widest_opening_with_one_missing_Å": 8.4, "face's_protons_left_in_the_cell": {"O–H": 6}, "energy_of_adding_the_first_eV": {"r²SCAN+rVV10": -1.39, "rev-vdW-DF2": -1.26, "optB88-vdW": -1.4, "HSE06-D3(BJ)": -1.47, "ωB97M-V": -1.35, "spread": "0.21 eV (15%)"}, "loss_by_heat": {"equation": "C₄H₁₂NOSi* + H* → C₄H₁₃NOSi", "top_eV": {"r²SCAN+rVV10": 1.0, "rev-vdW-DF2": 1.06, "optB88-vdW": 1.05, "HSE06-D3(BJ)": 1.04, "ωB97M-V": 0.95, "spread": "0.11 eV (11%)"}, "note": "In r²SCAN+rVV10 its top is crossed far faster than this, and the rate is set by the escape of what leaves.", "reaction_energy_with_the_by_product_adsorbed_eV": {"r²SCAN+rVV10": 0.96, "rev-vdW-DF2": 1.02, "optB88-vdW": 0.99, "HSE06-D3(BJ)": 0.99, "ωB97M-V": 0.86, "spread": "0.16 eV (17%)"}, "reaction_energy_with_the_by_product_in_the_gas_eV": {"r²SCAN+rVV10": 2.64, "rev-vdW-DF2": 2.44, "optB88-vdW": 2.71, "HSE06-D3(BJ)": 2.67, "ωB97M-V": 2.68, "spread": "0.27 eV (10%)"}, "vibrations": "calculated", "log10_rate_per_molecule_per_second": {"r²SCAN+rVV10": [-11.4, -5.6, -1.7], "rev-vdW-DF2": [-9.0, -3.6, 0.0], "optB88-vdW": [-12.2, -6.2, -2.2], "HSE06-D3(BJ)": [-11.7, -5.9, -1.9], "ωB97M-V": [-11.9, -6.0, -2.0], "spread": [3.2, 2.6, 2.2]}}, "loss_by_H₂O": {"equation": "C₄H₁₂NOSi* + H₂O → C₄H₁₃NOSi + OH*", "top_eV": {"r²SCAN+rVV10": -0.08, "rev-vdW-DF2": -0.01, "optB88-vdW": -0.1, "HSE06-D3(BJ)": 0.02, "ωB97M-V": -0.02, "spread": "0.12 eV"}, "note": "In r²SCAN+rVV10 its top is crossed far faster than this, and the rate is set by the escape of what leaves.", "reaction_energy_with_the_by_product_adsorbed_eV": {"r²SCAN+rVV10": -0.1, "rev-vdW-DF2": -0.01, "optB88-vdW": -0.12, "HSE06-D3(BJ)": -0.01, "ωB97M-V": -0.11, "spread": "0.11 eV (110%)"}, "reaction_energy_with_the_by_product_in_the_gas_eV": {"r²SCAN+rVV10": 0.99, "rev-vdW-DF2": 0.94, "optB88-vdW": 1.13, "HSE06-D3(BJ)": 1.14, "ωB97M-V": 1.01, "spread": "0.20 eV (20%)"}, "vibrations": "calculated", "log10_rate_per_molecule_per_second": {"r²SCAN+rVV10": [-3.0, -0.9, 0.6], "rev-vdW-DF2": [-2.5, -0.4, 0.9], "optB88-vdW": [-4.8, -2.3, -0.6], "HSE06-D3(BJ)": [-4.9, -2.4, -0.7], "ωB97M-V": [-3.3, -1.1, 0.4], "spread": [2.4, 2.0, 1.6]}}}}, "precursor_on_a_full_layer": {"Cu(111)": "It wasn't calculated, since this layer isn't shown to stay at any of these temperatures, by any of the methods.", "HfO₂": {"cell": "1.19 nm², with 139 atoms in the slab and its layer, 1×1 k-points and a cutoff of 540 eV", "not_searched": ["The clean face's reaction Hf(NEtMe)₄ → Hf(NEtMe)₃* + NEtMe* wasn't searched here."], "whole_molecule": {"held_by": "no bond or hydrogen bond, going by distances", "shortest_distances_Å": {"its Hf to an inhibitor's H": 3.19}, "height_of_its_Hf_above_the_undisturbed_layer's_highest_heavy_atom_Å": 0.7, "bader_charge_of_the_bound_molecule_e": 0.01, "binding_energy_eV": {"r²SCAN+rVV10": -1.03, "rev-vdW-DF2": -0.85, "optB88-vdW": -1.33, "HSE06-D3(BJ)": -1.14, "ωB97M-V": -1.18, "spread": "0.48 eV (47%)"}, "vibrations": "estimated", "desorption": {"log10_prefactor_per_second_at_250_C": 20.4, "log10_rate_constant_per_second": {"r²SCAN+rVV10": [9.6, 11.7, 13.0], "rev-vdW-DF2": [11.6, "at once", "at once"], "optB88-vdW": [6.0, 8.8, 10.6], "HSE06-D3(BJ)": [8.2, 10.5, 12.1], "ωB97M-V": [7.8, 10.2, 11.8], "spread": [5.6, null, null]}}}, "fastest_reaction_by_r²SCAN+rVV10_at_250_C": {"equation": "Hf(NEtMe)₄ → HfC₁₂H₃₂N₄(H)*, with what it took from the face in brackets", "doubts": ["Some of these results are doubtful; see the notes after them."], "sort": "a reaction in which the face's O–H bond parts", "lengths_at_its_top_Å": {"O–H, parting": 1.21, "N–H, forming": 1.32}, "barrier_eV": {"r²SCAN+rVV10": 0.54, "rev-vdW-DF2": 0.63, "optB88-vdW": 0.55, "HSE06-D3(BJ)": 0.59, "ωB97M-V": 0.53, "spread": "0.10 eV (19%)"}, "reaction_energy_eV": {"r²SCAN+rVV10": -0.72, "rev-vdW-DF2": -0.47, "optB88-vdW": -1.1, "HSE06-D3(BJ)": -0.77, "ωB97M-V": -0.98, "spread": "0.63 eV (88%)"}, "vibrations": "calculated and estimated", "log10_prefactor_per_second_at_250_C": 11.4, "notes_on_the_results": {"doubts": ["By r²SCAN+rVV10 at 250 °C its product mostly falls back, so its rate rests on the assumed further step, and would be higher if that is quicker.", "Its product has a HfC₁₂H₃₃N₄ with no bond to the face or the layer. Whether that would stay wasn't calculated."]}}, "other_reactions": [{"equation": "O–H* + Hf(NEtMe)₄ → O–Hf(NEtMe)₃* + HNEtMe", "doubts": ["Some of these results are doubtful; see the notes after them."], "notes_on_the_results": {"doubts": ["Its saddle wasn't followed down to the reactants and the products.", "The search drew one of the face's own O atoms 2.2 Å up, and the energies include that. No barrier to that was calculated.", "The search drew one of the face's own O atoms 2.1 Å up in the products, and the energies include that. No barrier to that was calculated.", "Other bonds changed too, or an inhibitor was pushed up, and the energies include that."]}}]}}, "precursor_on_a_layer_with_one_molecule_missing": {"Cu(111)": "It wasn't calculated, since this layer isn't shown to stay at any of these temperatures, by any of the methods."}, "comparison": {"about": "These are calculated steps on ideal slabs, and no forecast of whether or where a film grows, even where the methods agree. A rule that we built on such steps called 22 of 50 published cases of selective deposition rightly (44%), where always saying “no selectivity” gets 25. What follows comes from the same states as the rates above. The precursor's uptake is how often an empty site gains it for at least a second. Where the bound molecule stays that long, every collision is assumed to count, less any that a calculated saddle before that state turns back. Otherwise it's the collisions times the chance of its likeliest reaction that leaves its central atom there. It has a range where a product can fall back or carry that atom off, or where the whole molecule, if it ignored its neighbours, would fill most sites but leaves within a second, as the further step that uses that state up takes a second or no time. Where r²SCAN+rVV10 has a by-product leave within that second, its calculated exit is the further step, and gives no range. By our own criterion the inhibitor stays where a lone molecule takes the layer's form within 100 s at 100 Pa, and then can't return to the gas within a second. A form that loses an H to a metal, or an acidic one to a bare metallic nitride's N or a metal's adsorbed O (whose hop to the metal is assumed), stays instead unless it's over 0.2 eV uphill in free energy, with that H adsorbed or gone as H₂ at 0.1 Pa, and always where we lack the H's energy. The layer is then taken to be complete, unless heat removes one of its molecules, or takes one over the top of a scission on a metal (other than a β hydrogen's), within a second, which may only thin it, and the precursor then has no rate. Nor has it where a form that wouldn't last crosses such a top, or loses one of two fragments other than H, sooner than it returns to the gas. Otherwise, where no form stays the surface is taken to be clean, though a few molecules may still break there, and where only another form does, whose layer wasn't calculated, the precursor has no rate. A layer is full by our own cut-off on what a further molecule gains, and a missing molecule's site is as it was before the inhibitor came. Further bonds, cross-links and reactions of a molecule's leftover ligands are left out, and only a few sorts of loss were searched. A form that has given off a by-product is assumed not to return, though on a hydroxylated oxide it might, by taking a neighbouring OH's proton.", "the_inhibitor's_fate": {"Cu(111)": {"r²SCAN+rVV10": ["has no known fate (its layer's energies and a lone molecule's disagree)", "doesn't stay", "doesn't stay"], "rev-vdW-DF2": ["doesn't stay", "doesn't stay", "doesn't stay"], "optB88-vdW": ["doesn't stay", "doesn't stay", "doesn't stay"]}, "HfO₂": {"r²SCAN+rVV10": ["stays", "stays", "stays"], "rev-vdW-DF2": ["stays", "stays", "stays"], "optB88-vdW": ["stays", "stays", "stays"], "HSE06-D3(BJ)": ["stays", "stays", "stays"], "ωB97M-V": ["stays", "stays", "stays"]}}, "log10_of_the_precursor's_uptake_on_Cu(111)_over_that_on_HfO₂": {"without the inhibitor": {"r²SCAN+rVV10": [0.0, 0.0, 0.0], "rev-vdW-DF2": [0.0, -0.4, -1.5], "optB88-vdW": [0.0, 0.0, -0.3], "spread": [0.0, 0.4, 1.5]}}, "at_250_C": {"the inhibitor": "By r²SCAN+rVV10, on Cu(111) the inhibitor doesn't stay, and on HfO₂ it stays. On HfO₂ H₂O removes a better-held molecule of the layer in about 10^1 s (C₄H₁₂NOSi* + H₂O → C₄H₁₃NOSi + OH*, +1.0 eV). What that leaves can differ from the calculated gap. On HfO₂ one more molecule would still lower the free energy, by about 0.7 eV, so a real layer may be denser, and may block better. On HfO₂ each of its molecules keeps a reactive group on its Si, whose further reactions are left out. The film's own surface is like HfO₂, so in this model further doses of the inhibitor would fare on the film as they do there.", "without the inhibitor": "By r²SCAN+rVV10, on Cu(111) the precursor is taken up by reacting (Hf(NEtMe)₄ → C₁₂H₃₁HfN₄* + H*, by C–H scission), at about 10^4 s⁻¹. On Cu(111) that holds only if the H that it loses doesn't return. On HfO₂ the precursor is taken up by reacting (O–H* + Hf(NEtMe)₄ → O–Hf(NEtMe)₃* + HNEtMe), at about 10^4 s⁻¹. Its calculated uptake is within tenfold on the two by all 3 methods. It's over 1 s⁻¹ on both by all 3 methods."}}, "run_times": {"about": "Measured hours of all the calculations that this pair draws on, most of which other records share. A card is a GPU.", "programs": ["dft", "dft", "PET-MAD-S 1.6.0", "simple-dftd3 1.7"], "r²SCAN+rVV10": {"core_hours": 2278.94}, "rev-vdW-DF2": {"core_hours": 113.93}, "optB88-vdW": {"core_hours": 116.76}, "HSE06-D3(BJ)": {"core_hours": 76.46, "card_hours": 0.3}, "ωB97M-V": {"core_hours": 307.95, "card_hours": 0.56}, "searches, and other runs": {"core_hours": 702.41, "card_hours": 0.32}}}